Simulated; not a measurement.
{"formula": "CsSbS2", "space_group": "P2_1/c", "property": "the band gap in the modified Becke–Johnson potential, a semilocal stand-in for a hybrid", "method": {"name": "the mBJ potential, starting from the crystal as relaxed in r²SCAN+rVV10", "program": "VASP 6.6.1", "run_in": "mBJ", "in_general": "Tran and Blaha's potential (2009) is made for gaps. It is self-consistent on the ground state's structure and magnetic order, without spin–orbit coupling. In our tests against measured gaps, it erred by 0.2 eV without bias for 29 common s–p semiconductors, where r²SCAN was 0.55 too low. mBJ averaged 0.7 too low for wide-gap insulators, 0.4 for empty d shells and 1.3 for copper(I). Open d shells can be far off. VASP gives the potential and its levels, and our own scripts find the band edges.", "caveats": ["The authors of mBJ fitted its two parameters to the measured band gaps of 23 solids, and this crystal may have been among them."]}, "values": {"band_gap_in_mBJ_in_eV": 2.39, "excess_of_the_least_direct_gap_over_the_band_gap_in_mBJ_in_eV": 0.14}, "structure": {"cell": {"a": 7.539, "b": 9.802, "c": 7.121, "beta": 102.32}, "sites": [["Cs", "4e", 0.1564, 0.0688, 0.2896], ["Sb", "4e", 0.4059, 0.6675, 0.3617], ["S", "4e", 0.1849, 0.7452, 0.547], ["S", "4e", 0.3174, 0.0655, 0.8019]], "relaxed_in": "r²SCAN+rVV10", "starting_structure": "a measured one from the Crystallography Open Database"}, "notes_on_the_results": {"notes": ["Band gap in mBJ, by VASP, on the structure that r²SCAN+rVV10 gave: 2.39 eV, indirect, from a point near k = (0.04, 0, 0.32) to a point near k = (0.27, 0, 0). The least direct gap is 2.54 eV, at a point near k = (0.24, 0.22, 0.02). Here k is in the reciprocal axes of the conventional cell.", "The potential's strength c, which follows from the cell's mean of |∇ρ|/ρ, is 1.27. Becke and Johnson's own potential has c = 1.", "Band gap in r²SCAN+rVV10 itself, by our DFT code in the ground state: 2.15 eV, indirect, from a point near k = (0.05, 0, 0.34) to a point near k = (0.33, 0, 0)."]}, "run_times": {"this_calculation": ["VASP, mBJ ground state and band-edge search (16 atoms, 20 k-points): 5.8 min on 16 vCPUs (Intel Xeon)."]}}